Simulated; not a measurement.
{"formula": "Sr4Ti3TaO12", "space_group": "Im-3m", "property": "band gap", "method": {"name": "HSE06, without phonons or spin–orbit coupling", "program": "dft", "known_error": "In our tests HSE06 left no gap in two magnets that are measured to have one of about 1 eV or more."}, "notes": ["The calculation keeps the crystal's symmetry, so it could miss a gap that needs orbitals or charges to order, or atoms to pair.", "The remaining notes are on the crystal's structure and ground state.", "r²SCAN+U can choose the wrong magnetic order, or give one to a crystal that really has none."], "caution": "Some of these results are doubtful; see the notes after them.", "structure": {"cell": {"a": 7.894}, "sites": [["Sr", "8c", 0.25, 0.25, 0.25], ["Ti", "6b", 0, 0.5, 0.5], ["Ta", "2a", 0, 0, 0], ["O", "12d", 0.25, 0, 0.5], ["O", "12e", 0.2496, 0, 0]], "relaxed_in": "r²SCAN+U (U = 1.4 eV on Ti)", "starting_structure": "a guess, made by putting other elements into another crystal's structure, and relaxing or resizing it with learned potentials"}, "values": {"band_gap_eV": 0.0, "sizes_of_the_largest_moments_within_atomic_spheres_μB": {"Ti": 0.19}}, "ground_state": {"method": "r²SCAN+U", "program": "dft", "energy_above_hull_meV_per_atom": 3, "band_gap_eV": 0.0, "band_gap_with_spin_orbit_eV": 0.0, "magnetic_order": "ferromagnetic"}, "notes_on_the_results": {"notes": ["Those differ slightly, which adds to the error of any difference between the runs, and can by itself fail a check.", "It isn't counted as a half-metal in HSE06: the minority spin has a gap of 3.97 eV, but the Fermi level lies at or beyond its upper edge.", "The remaining notes are on the crystal's structure and ground state.", "The ground state's Fermi level lies about 0.6 eV above a gap of about 2.5 eV, with 1 electron between them for every 20 atoms.", "The crystal comes out as a metal with its U, which suits insulators: a U favours moments, and an order of charges or orbitals that would open a gap can be missed."]}, "run_times": {"this_property": ["HSE06 single point with band energies, 2 runs (20 atoms, 4×4×4 k-mesh, bands at 1 k-point, spin-polarised): 38 to 78 s each on 16 vCPUs (AMD EPYC).", "PBEsol+U single point (20 atoms, 3×3×3 k-mesh, spin-polarised): 10 s on 4 vCPUs (AMD EPYC).", "PBEsol+U search for the lowest filling of the orbitals (20 atoms, 3×3×3 k-mesh, spin-polarised, light settings): 2.2 min on 4 vCPUs (AMD EPYC).", "PBEsol+U single point (20 atoms, 3×3×3 k-mesh, spin-polarised): 12 s on 4 vCPUs (AMD EPYC).", "Together these used 41 vCPU-minutes."]}}